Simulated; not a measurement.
{"formula": "TiSnSe3", "space_group": "P2_1/m", "property": "Bader charges", "method": {"name": "r²SCAN+rVV10, with Bader's analysis of the density", "program": "our DFT code", "known_error": "In our tests on over 100 crystals, our DFT code's and VASP's mean charges of an element differed by 0.01 e in the median, and by about 0.3 e at most, in perchlorates, where our DFT code's match a calculation with all the electrons."}, "notes": ["Sites are numbered by element in the order of the structure's list, and are given only where an element's atoms differ by 0.05 e or more.", "A Bader charge is not an oxidation state: in a salt it's usually smaller, and in an alloy it also counts how the atoms share the space.", "Our own script averages the atoms' charges, and gives any maximum of the density on a bond between two like atoms of a non-metal or metalloid to those atoms.", "Electrons between the atoms, as in an electride, count as an atom's unless the density has a maximum there.", "The values leave out spin–orbit coupling."], "values": {"mean_charges_e": {"Ti": 1.69, "Sn": 0.99, "Se": -0.89}, "charges_of_unlike_sites_e": {"Se1": -0.85, "Se2": -0.79, "Se3": -1.04}, "mean_basin_volumes_Å3": {"Ti": 10.2, "Sn": 21.8, "Se": 30.1}}, "structure": {"cell": {"a": 7.116, "b": 3.721, "c": 9.228, "beta": 91.84}, "sites": [["Ti", "2e", 0.0683, 0.25, 0.1747], ["Sn", "2e", 0.4419, 0.25, 0.7952], ["Se", "2e", 0.0755, 0.25, 0.6765], ["Se", "2e", 0.3603, 0.25, 0.3457], ["Se", "2e", 0.7824, 0.25, 0.9893]], "relaxed_in": "r²SCAN+rVV10", "starting_structure": "a calculated one from the Alexandria database"}, "ground_state": {"method": "r²SCAN+rVV10", "program": "our DFT code", "energy_above_hull_meV_per_atom": 81, "magnetic_order": "none", "kind_of_order_is_decided_in_this_method": false}, "notes_on_the_results": {"notes": ["The remaining notes are on the crystal's structure and ground state.", "Another structure of this formula, one from Alexandria in space group Pnma, lies 66 meV per atom below the crystal."]}, "run_times": {"this_property": ["Our DFT code, r²SCAN+rVV10 single point with Bader charges (10 atoms, 360 k-points): 23 s on 16 vCPUs (Intel Xeon)."]}}